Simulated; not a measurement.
{"formula": "SrTiPt2Al", "space_group": "I-4m2", "property": "Bader charges", "method": {"name": "r²SCAN, with Bader's analysis of the density", "program": "our DFT code", "known_error": "In our tests on over 100 crystals, our DFT code's and VASP's mean charges of an element differed by 0.01 e in the median, and by about 0.3 e at most, in perchlorates, where our DFT code's match a calculation with all the electrons."}, "notes": ["A Bader charge is not an oxidation state: in a salt it's usually smaller, and in an alloy it also counts how the atoms share the space.", "Our own script averages the atoms' charges, and gives any maximum of the density on a bond between two like atoms of a non-metal or metalloid to those atoms.", "Electrons between the atoms, as in an electride, count as an atom's unless the density has a maximum there.", "The values leave out spin–orbit coupling."], "values": {"mean_charges_e": {"Sr": 1.39, "Ti": 1.43, "Pt": -2.29, "Al": 1.76}, "mean_basin_volumes_Å3": {"Sr": 17.8, "Ti": 11.3, "Pt": 32.0, "Al": 8.1}}, "structure": {"cell": {"a": 4.2, "c": 11.476}, "sites": [["Sr", "2a", 0, 0, 0], ["Ti", "2c", 0, 0.5, 0.25], ["Pt", "4e", 0, 0, 0.3794], ["Al", "2d", 0, 0.5, 0.75]], "relaxed_in": "r²SCAN", "starting_structure": "a calculated one from the Alexandria database"}, "ground_state": {"method": "r²SCAN", "program": "our DFT code", "energy_above_hull_meV_per_atom": 29, "magnetic_order": "none"}, "run_times": {"this_property": ["Our DFT code, r²SCAN single point with Bader charges (5 atoms, 864 k-points): 11 s on 4 vCPUs (AMD EPYC)."]}}